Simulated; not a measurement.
{"formula": "InPO4", "space_group": "Cmcm", "property": "band gap", "method": {"name": "HSE06, without phonons or spin–orbit coupling, but for the values that name the coupling", "program": "dft"}, "notes": ["Coordinates of k are in the reciprocal axes of the conventional cell."], "values": {"band_gap_eV": 4.46, "gap_type": "indirect", "valence_top_at": "zone-boundary point k = (0, 1, 0)", "conduction_bottom_at": "Γ", "least_direct_gap_eV": 4.75, "least_direct_gap_at": "Γ", "band_gap_with_spin_orbit_eV": 4.46}, "measured": ["Measured: band gap 4.5 eV (orthorhombic).", "Measured: band gap 3.8 eV."], "structure": {"cell": {"a": 5.334, "b": 8.029, "c": 6.813}, "sites": [["In", "4a", 0, 0, 0], ["P", "4c", 0, 0.3528, 0.25], ["O", "8f", 0, 0.2537, 0.0609], ["O", "8g", 0.2389, 0.4666, 0.25]], "relaxed_in": "r²SCAN", "starting_structure": "a measured one from the Crystallography Open Database"}, "ground_state": {"method": "r²SCAN", "program": "dft", "energy_above_hull_meV_per_atom": 0, "band_gap_eV": 3.31, "magnetic_order": "none"}, "notes_on_the_results": {"notes": ["Spin–orbit coupling doesn't change the gap in r²SCAN on this structure, and so is taken not to change HSE06's."], "on_the_method": {"known_error": "In our tests on crystals other than halides to which it gave 4 to 6 eV, HSE06 missed 14 measured band gaps by 0.4 eV on average, nearly always too narrow, and 28 edges of absorption by as much, either way."}}, "run_times": {"this_property": ["HSE06 single point with band energies (12 atoms, 48 k-points, bands at 1 k-point): 16 s on 16 vCPUs (AMD EPYC).", "r²SCAN+SOC single point with band energies (12 atoms, 60 k-points, with a search for the band edges): 31 s on 16 vCPUs (AMD EPYC).", "Together these used 13 vCPU-minutes.", "Of these, the runs added for a study of the band edges with spin–orbit coupling used 8.3 vCPU-minutes."]}}